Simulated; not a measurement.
{"title": "Electromigration: the electrons' wind on Y as it jumps into a vacancy of YSi", "method": "Plane-wave PAW DFT, at 570 eV with a Fermi–Dirac smearing of 0.1 eV and no spin–orbit coupling, in a cell of 128 sites at the cold lattice. r²SCAN relaxed this named jump's ends, from shaken starts, and its path, by a nudged elastic band of five images that also tried three routes to the side, and searched its start and top for lower electronic states. Other routes through the crystal weren't searched here. On a spline through that band, and with no further relaxation, 13 images (half of them by symmetry) gave self-consistent Hamiltonians on 3×3×3 k-points, which the program projected on s, p and d orbitals on 2×2×2. The highest energy is that of a parabola through the top three. The wind is from our own script, and not from that program. It sets each Hamiltonian into the infinite crystal, solves for the scattered waves at the Fermi level (broadened by 0.06 eV) to all orders, fills them as a current would with one relaxation time for all, and sums their work on the atom and its yielding neighbours. Between images it interpolates the Hamiltonians by a cubic, and takes more points of that wherever the force peaks. PBEsol, RPBE and LAK take the same path, scaled to each one's own volume of the crystal, and start from the same spin state. This is a jump in the bulk, whereas atoms in a thin line mostly move along its boundaries and faces. LAK's energies aren't given.", "our tests": "From cells of 64 sites to ones of 108 or 125, r²SCAN's K changed by 1 to 11% for the own atoms of Al, Cu and Mo, by 9 µΩ·cm (over half of a value near zero) for Rh's, and by 40% for Ni in NiAl. From about 100 sites to twice as many, it changed by 7% for that jump and by 4% for one of Al in CuAl2. Twice as many images changed it by 2% or less for Mn in Cu and Nb in Al3Nb, by 3 and 12 µΩ·cm (17% and nearly all, of values near zero) for Ir in IrAl and Rh in RhSi, and by 6 to 48% for Co in Cu, Rh, Ir, W and Co2Si, whose electronic state seems to switch on the way. A band of 11 images changed it by at most 5% in five crooked jumps, and twice the broadening raised Mo's by 11%. On unrelaxed jumps in PBEsol, a rough second route through the program's own linear response gave the force at the top within about 15% in Cu and Al and 35% in Mo. The single relaxation time is untested, and matters most where electrons and holes nearly cancel.", "lab check": "This method missed its lab check. Against 14 firmly measured effective charges times resistivities, nearly all in noble or simple metals, the main method had the wrong sign in 1 (sodium, whose cold cell distorted), and erred by a factor of 1.7 on average, with a wrong sign counted as tenfold. Against 14 less certain ones it had the wrong sign in 4, and the factor was 3.3. In transition metals its sign was wrong in 3 of 4. Most measurements include the direct force, and laboratories differ severalfold. We found none for Ru, Mo, Rh, Ir, W or a compound.", "host": {"formula": "YSi", "structure": "CrB type", "space group": "Cmcm (63)", "a, b and c in r²SCAN, Å": [4.283, 10.565, 3.842]}, "jump": {"sites": "from the Y site to another", "length, Å": 3.69, "in units of a, b and c": [-0.5, -0.22, -0.5], "its path, in r²SCAN": "With its copies this jump leads only within layers. By itself it then carries matter only that way, so K along the jump needn't be that of the drift."}, "result": {"about": "K is the current's work over the whole jump, divided by the jump's length, the charge e and the current density. It's negative where the atom is pushed along the electrons' flow, towards the anode, and K over the metal's resistivity is the wind's part of this jump's effective charge Z*. The field's direct force isn't in it. An element's measured Z* combines all the jumps that carry it through the crystal, and a solute's also has the flow of vacancies around it.", "the wind's coefficient K, in µΩ·cm, for a current along the jump": {"r²SCAN": -175, "PBEsol": -173, "RPBE": -174, "LAK": -187}, "K with the Fermi level 0.05 eV lower and higher, in r²SCAN": [-188, -163], "direction": "As calculated, with the current along the jump, the wind pushes it along the electrons' flow in each method, and their range is 8% of their mean. K's real sign may be the opposite, since this method often had the wrong sign against the few, uncertain measurements in transition metals.", "K for other currents, over the jump's length in their direction, in r²SCAN": {"along a": -401, "along b": -101, "along c": -1}, "the size of its mean force at 10 MA/cm², in r²SCAN, eV/µm": 0.17, "the highest energy over the start, with no current, eV": {"r²SCAN": 2.15, "PBEsol": 2.15, "RPBE": 2.03}, "rates": {"about": "The common logarithm of (kT/h) exp(−E/kT), per second, for this jump once the vacancy is there, with the highest energy as E. The prefactor is assumed, so it may be a power of ten or two off. In our tests, larger cells changed such barriers by up to 7%, or by up to about 2.5 powers of ten at 105 °C.", "105 °C": {"r²SCAN": -15.8, "PBEsol": -15.8, "RPBE": -14.2}, "400 °C": {"r²SCAN": -2.9, "PBEsol": -2.9, "RPBE": -2.1}}}, "along the path, in r²SCAN": {"the atom's progress along the jump at each image, Å": [0.04, 0.29, 0.56, 0.87, 1.19, 1.52, 1.85, 2.17, 2.5, 2.82, 3.13, 3.4, 3.65], "energy at each image, eV": [0.0, 0.16, 0.55, 1.09, 1.63, 2.02, 2.15, 2.02, 1.63, 1.09, 0.55, 0.16, 0.0], "K in each stretch between images, µΩ·cm": [15, -47, -144, -253, -294, -279, -279, -294, -253, -143, -47, 15], "its nearest atoms in r²SCAN, Å": {"at the start": ["1 Si at 2.94", "2 Si at 2.95", "1 Si at 2.98", "1 Si at 3.01", "1 Si at 3.14", "1 Si at 3.15"], "at the top": ["2 Si at 2.69"]}, "the whole defect's resistivity, µΩ·cm per at.%": {"by our script, with Ziman's formula, along the jump": {"at the start": 61.4, "at the middle image": 94.6}, "at the start, as a mean over directions": {"by that formula": 58.4, "by the program's own solver, in r²SCAN": 56.6}}}, "series": ["The electrons' wind on the host atoms in conductors for wiring"], "structures, in r²SCAN": {"crystal": {"primitive vectors, Å": [[0.0, 0.0, -3.8424], [-4.2829, 0.0, 0.0], [-2.1414, 5.2823, 0.0]], "atoms, Å": ["Y -2.1414 3.7982 -2.8818", "Y -4.2829 1.4841 -0.9606", "Si -2.1414 0.797 -2.8818", "Si -4.2829 4.4853 -0.9606"], "supercell, in primitive vectors": [[4, 0, 0], [-2, -1, -2], [-2, 3, -2]]}, "the jump's two sites, Å": [[-2.1414, 3.7982, -2.8818], [-4.2829, 1.4841, -4.8031]], "the atom and its nearest at the start, from its first site": ["Y -0.022 -0.029 -0.024", "Si -2.141 0.67 1.895", "Si 2.131 0.669 -1.922", "Si -2.14 0.773 -1.922", "Si 2.129 0.684 1.912", "Si -0.02 -3.039 -0.022", "Si -2.142 2.294 0", "Si 2.137 2.268 -0.006", "Y 0.001 2.977 -1.922", "Y -0.002 2.961 1.915", "Y -2.142 -2.322 1.925", "Y 2.135 -2.316 1.907", "Y 2.179 -2.326 -1.922", "Y -0.022 -0.028 -3.82", "Y -0.005 -0.008 3.836", "Y -4.259 -0.03 -0.024", "Y 4.287 0 0", "Si -0.02 -3.038 -3.822", "Si -0.001 -3.005 3.835"], "the atom and its nearest at the top, from its first site": ["Y -1.071 -1.157 -0.961", "Si 0.138 -3.299 0.134", "Si -2.28 0.984 -2.055", "Y -2.129 -2.367 1.994", "Y -0.013 0.053 -3.916", "Si -2.102 0.599 1.807", "Si -0.04 -2.913 -3.728", "Y -4.325 0.016 -0.028", "Y 2.184 -2.33 -1.893", "Si -4.155 -2.949 -0.062", "Si 2.013 0.635 -1.86", "Si -2.178 2.275 -0.015", "Si 0.036 -4.589 -1.907", "Y -0.017 2.928 -1.916", "Y -2.125 -5.242 -0.006", "Y -4.283 -0.021 -3.838", "Y 2.141 -2.293 1.917", "Si 2.124 0.722 1.902", "Si -4.265 -3.036 -3.823"]}, "run_times": ["r²SCAN relaxation of the perfect crystal (4 atoms): 26 s on 8 vCPUs (AMD EPYC).", "r²SCAN relaxations and nudged elastic band in the DFT code, in which at least one calculation stopped for want of memory (127 atoms): 2,223 s on 16 vCPUs (AMD EPYC).", "r²SCAN relaxations and nudged elastic band in the DFT code (127 atoms): 220 s on one H100.", "r²SCAN single points along a jump, with their models in local orbitals, in the DFT code (127 atoms): 2,441 s on 32 vCPUs (AMD EPYC).", "PBEsol stresses of the perfect crystal, for its volume, in the DFT code (4 atoms): 21 s on 8 vCPUs (AMD EPYC).", "PBEsol single points along a jump, with their models in local orbitals, in the DFT code (127 atoms): 4,536 s on 32 vCPUs (Intel Xeon).", "RPBE stresses of the perfect crystal, for its volume, in the DFT code (4 atoms): 39 s on 8 vCPUs (AMD EPYC).", "RPBE single points along a jump, with their models in local orbitals, in the DFT code (127 atoms): 4,242 s on 32 vCPUs (AMD EPYC 9755).", "LAK stresses of the perfect crystal, for its volume, in the DFT code (4 atoms): 49 s on 8 vCPUs (AMD EPYC).", "LAK single points along a jump, with their models in local orbitals, in the DFT code (127 atoms): 4,884 s on 32 vCPUs (AMD EPYC 9755).", "r²SCAN residual resistivity in the DFT code (127 atoms): 629 s on 16 vCPUs (Intel Xeon)."]}